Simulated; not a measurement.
{"property": "binding of a point defect to a dislocation", "host": "GaSb", "host_structure": "zinc-blende", "dislocation": "30° Shockley partial", "burgers_vector": "1/6⟨112⟩, 2.50 Å long", "line": "⟨110⟩", "glide_plane": "{111}", "core": "Ga core", "form": "glide set, with its core atoms paired along the line", "defect": "Cu in place of Ga", "series": ["Substitutes for Ga, and its vacancy, at the 30° Shockley partial (Ga core) in GaSb, by defect", "Cu in place of Ga at the dislocations of GaSb, by dislocation"], "definition": "The defect's energy in the perfect crystal less that at its best place found at the core, each over the same cell without it, so that a positive value means attraction. The defect is defined by the atoms added and removed, and may take any shape. The main value has the Fermi level at the middle of each method's own gap, and on each side the charge that HSE06 makes stable there, among those found. The cores' own bands keep their filling.", "cell": "A periodic cell of 576 atoms, 17.3 Å long along the line, has two straight dislocations of opposite sign, joined by a ribbon of intrinsic stacking fault. Each lies 21 Å from the nearest other, and the cell was strained to cancel its mean stress, except along the line. The two cores are chemically unlike, and can carry opposite charges, which shifts each one's electrostatic potential. One dislocation takes the defect.", "method": "Plane-wave PAW DFT in our DFT code, at 0 K, with no vibrations or spin–orbit coupling. Every run has a cutoff of 330 eV (the middle of its fade, and below the program's default for many elements), with our DFT code's larger frozen core for Sb, and Gaussian smearing of 0.01 eV. r²SCAN relaxed the structures, at its own lattice. The values in HSE06 and a dielectric-dependent r²SCAN hybrid (6.4% exact exchange, which is 1/ε∞ in r²SCAN) are single points on those. Each supercell's energy follows our DFT code's search for lower electronic states, magnetic ones included. The reference is a perfect supercell of 576 atoms with the same length along the line. Forces are under 0.02 eV/Å, at the k-point (¼, ¼, ¼). Charged cells have Kumagai and Oba's correction, with r²SCAN's static permittivity (a mean of 16.8), and the two cells are aligned by the potential at the atoms farthest from the cores. A charge counts only where our own test finds its carriers bound to the defect, and not spread through the cell or along a core. A carrier that only a hybrid's own relaxation would trap is missed.", "search": "At the core the learned potential PET-MAD made 62 relaxations, from unlike sites and from random leaps. At each charge of the main search another learned potential relaxed 42 starts. DFT relaxed 28 structures: the lowest of those and some sites picked for their strain or bonding, and at other charges its own lowest and some with a bond opened, and some for their likeness to the crystal's best. The perfect crystal was searched likewise, with 6 in DFT.", "known_errors": "This kind of calculation missed its small check against measurements. In Si, r²SCAN binds neutral O 44% and neutral B 90% more strongly than measured, and neutral Au 53% more weakly, though measurements average over sites. A weaker check of sites, mostly against images of nitride alloys, passed with 9 of 10: in eight cases in GaN, AlN and diamond (four from one experiment) r²SCAN puts the solute on the observed side of the core, as its size alone would, and in GaN it picks the dislocation that gathers more Al, but not the one that gathers more Mg. Binding energies in other hosts, and the charge levels, are unchecked. In 15 repeats, a cell with 1.8 times the atoms changed r²SCAN's binding by 0.025 eV (3%) on average, and by up to 0.08 eV (20%) for a charged dopant in GaAs. In 5, a longer line changed it by 0.016 eV (1%) on average. In 29 random cases, two searches from different seeds, one twice as wide and neither with exchanges of atoms, gave main values within 0.05 eV in 25. For a vacancy and an interstitial in SiC they differed by 0.6 and 0.7 eV (19 and 66%). In 6 cases the energy at some charge differed by over 0.1 eV, so the other charges and the levels are less sure. On 67 bindings in 14 semiconductors, r²SCAN in VASP differed by 0.024 eV (2%) on average, and at most by 0.18 eV (43%), for Cu in InP. That leaves out five in which VASP ended in another spin state, and those in which it gave no value. In 58 tests of r²SCAN, PBEsol and RPBE on small cells, these settings gave forces within 0.5% of those at 600 eV with the default cores.", "doubts": ["Some of these results are doubtful; see the notes after them."], "charge": {"at_the_core": 0, "in_the_perfect_crystal": -2}, "binding_energy_eV": {"r²SCAN": 0.08, "HSE06": 0.26, "dielectric-dependent r²SCAN hybrid": 0.13}, "by_charge": {"+2": {"r²SCAN at the core": "3 Sb at 2.46 Å, 0.0 μB, but not stable while the clean core is neutral, so the core itself may hold these carriers", "r²SCAN in the perfect crystal": "leaves holes in a band"}, "+1": {"r²SCAN at the core": "leaves holes in a band", "r²SCAN in the perfect crystal": "not calculated"}, "0": {"r²SCAN at the core": "3 Sb at 2.45–2.46 Å, 0.0 μB", "r²SCAN in the perfect crystal": "4 Sb at 2.52–2.53 Å, 0.0 μB", "binding_eV": {"r²SCAN": 0.3, "HSE06": 0.79}}, "−1": {"r²SCAN at the core": "4 Sb at 2.55–2.60 Å, 1.0 μB", "r²SCAN in the perfect crystal": "4 Sb at 2.52–2.53 Å, 1.0 μB", "binding_eV": {"r²SCAN": 0.12, "HSE06": 0.22}}, "−2": {"r²SCAN at the core": "4 Sb at 2.54–2.58 Å, 0.0 μB", "r²SCAN in the perfect crystal": "4 Sb at 2.51–2.52 Å, 0.0 μB"}}, "charge_levels": {"about": "Transitions between the charges that count, in eV above the perfect crystal's valence edge, so with no shallow, hydrogen-like ones. HSE06 has only the charges that r²SCAN makes stable in or near its gap, at the core or in the crystal. The core's are given only within the window in which the clean core stays neutral, as judged by the clean array's bands and by opening a bond to trap two carriers.", "r²SCAN": {"crystal's_gap": 0.42, "in_the_perfect_crystal": {"0/−1": 0.05, "−1/−2": 0.14}, "window": [0.09, 0.36], "at_the_core": {"0/−1": 0.23, "−1/−2": 0.33}, "binding_eV_with_the_Fermi_level_at_the_window's_ends": [0.26, -0.06]}, "HSE06": {"crystal's_gap": 0.78, "in_the_perfect_crystal": {"0/−1": 0.07, "−1/−2": 0.18}, "window": [0.1, 0.69], "at_the_core": {"0/−2": 0.53}, "binding_eV_with_the_Fermi_level_at_the_window's_ends": [0.75, -0.03]}}, "by_place": {"about": "r²SCAN's binding at each unlike place that it relaxed, with the charge 0 there and in the perfect crystal. It leaves out 1 where the defect didn't hold that charge or the other dislocation changed, which may be lower.", "columns": ["x from the core's middle (Å)", "y", "the clean site's volume (% over the crystal's)", "nearest atoms", "binding (eV)"], "rows": [[0.1, 0.6, -5.2, "3 Sb at 2.45–2.46 Å", 0.3], [0.1, 0.6, -4.7, "3 Sb at 2.45–2.46 Å", 0.3], [3.5, 0.4, 2.0, "4 Sb at 2.54–2.57 Å", 0.28], [0.0, 0.6, -5.2, "3 Sb + 1 Ga at 2.49–2.58 Å", 0.24], [0.2, 0.6, -4.7, "3 Sb + 1 Ga at 2.50–2.59 Å", 0.23], [2.0, -3.1, 5.0, "4 Sb at 2.55–2.60 Å", 0.22], [2.0, -3.2, 3.8, "4 Sb at 2.54–2.60 Å", 0.17], [-1.1, 3.9, -0.8, "4 Sb at 2.52–2.53 Å", 0.12], [2.0, -3.2, 5.0, "4 Sb at 2.53–2.57 Å", -0.07]]}, "structures_in_r²SCAN": {"about": "Of the main states. Atoms are given in Å from the guest, with z along the line, and at the core y normal to {111}. The crystal's nearest neighbours are 2.66 Å apart. A Löwdin charge depends on its basis, and suits only a comparison of the two places.", "clean_core": {"period_ang": 8.67, "in_8.67_ang_of_line": {"rings_of_3_4_5_or_7_atoms": {"5": 3}, "atoms_without_their_four_usual_neighbours": {"Ga bonded to 1 Ga and 3 Sb": 2}}, "shortest_and_longest_bonds_ang": {"Ga–Sb": [2.61, 2.76], "Ga–Ga": [2.51, 2.51]}, "least_and_greatest_bond_angle_deg": [87, 130]}, "at_the_core": {"ang_from_the_core's_middle": 0.6, "side": "the extra half-plane's (compressed)", "clean_site's_Voronoi_volume_percent_over_the_crystal's": -5.2, "clean_site's_neighbours": {"Ga": 1, "Sb": 3}, "electron's_potential_energy_at_the_clean_site_over_the_far_atoms'_eV": 0.5, "nearest_atoms": "3 Sb at 2.45–2.46 Å", "ang_off_its_site": 0.87, "host_atoms_that_moved_over_0.3_bonds": 1, "Lowdin_charge_e": 0.58, "moment_added_to_the_cell_muB": 0.0, "atoms": ["Cu 0.00 0.00 0.00", "Sb 2.11 -1.13 -0.54", "Sb -2.11 -1.11 0.59", "Sb 0.02 2.46 0.10", "Ga 3.32 -0.25 1.72", "Ga -3.47 -0.26 -1.54", "Ga -1.23 3.40 -1.97", "Ga 2.44 3.39 -0.11", "Ga 0.04 0.00 -4.21", "Ga -1.21 3.36 2.25", "Ga 1.97 -3.76 -0.83", "Ga -2.00 -3.74 0.87", "Ga 3.54 -0.25 -2.55", "Ga -3.54 -0.26 2.60", "Sb -2.25 -1.16 -3.76", "Sb 2.06 -1.08 3.95", "Sb -3.66 2.39 -1.84"]}, "in_the_perfect_crystal": {"nearest_atoms": "4 Sb at 2.51–2.52 Å", "ang_off_its_site": 0.0, "host_atoms_that_moved_over_0.3_bonds": 0, "Lowdin_charge_e": 0.66, "moment_added_to_the_cell_muB": 0.0, "charge_correction_eV": 0.17, "atoms": ["Cu 0.00 0.00 0.00", "Sb 0.00 2.51 0.00", "Sb 1.19 -0.84 -2.05", "Sb 1.19 -0.84 2.05", "Sb -2.37 -0.84 0.00", "Ga -1.21 3.53 2.10", "Ga -1.21 3.53 -2.10", "Ga -3.73 -0.04 -2.10", "Ga -3.73 -0.04 2.10", "Ga 0.05 -0.04 4.28", "Ga 2.43 3.53 0.00", "Ga 0.05 -0.04 -4.28", "Ga -2.52 -3.47 0.00", "Ga 3.69 -0.04 2.18", "Ga 3.69 -0.04 -2.18", "Ga 1.26 -3.47 2.18", "Ga 1.26 -3.47 -2.18"]}}, "notes_on_the_results": {"doubts": ["Our DFT code warned of gap_may_close in HSE06 and the dielectric-dependent r²SCAN hybrid."]}, "run_times": ["r²SCAN relaxation of the host alone in the dipole's cell, with a search for lower electronic states, in our DFT code (576 atoms): 65 s on one H100.", "a search of a defect's sites and shapes, with the learned potential PET-MAD, 2 runs (576 atoms): 162 to 171 s each on 16 vCPUs (AMD EPYC).", "r²SCAN relaxation of the defect in the dipole's cell, with a search for lower electronic states, in our DFT code, 28 runs (576 atoms): 80 to 169 s each on one H100.", "relaxations with a learned potential, and not DFT, 9 runs (576 atoms): 3 to 8 s each on one shared H100.", "r²SCAN relaxation of the host after the guest has left, in the dipole's cell, with a search for lower electronic states, in our DFT code, 2 runs (576 atoms): 79 to 96 s each on one H100.", "HSE06 single point of the defect in the dipole's cell, with a search for lower electronic states, in our DFT code, 4 runs (576 atoms): 180 to 197 s each on one H100.", "HSE06 single point of the host alone in the dipole's cell, with a search for lower electronic states, in our DFT code (576 atoms): 136 s on one H100.", "r²SCAN relaxation of carriers that the clean core traps, in the dipole's cell, with a search for lower electronic states, in our DFT code, 2 runs (576 atoms): 66 to 72 s each on one H100.", "HSE06 single point of carriers that the clean core traps, in the dipole's cell, with a search for lower electronic states, in our DFT code (576 atoms): 133 s on one H100.", "dielectric-dependent r²SCAN hybrid single point of the defect in the dipole's cell, with a search for lower electronic states, in our DFT code (576 atoms): 194 s on one H100.", "dielectric-dependent r²SCAN hybrid single point of the host alone in the dipole's cell, with a search for lower electronic states, in our DFT code (576 atoms): 178 s on one H100.", "r²SCAN relaxation of the host alone in the perfect supercell, with a search for lower electronic states, in our DFT code (576 atoms): 57 s on one H100.", "r²SCAN relaxation of the defect in the perfect supercell, with a search for lower electronic states, in our DFT code, 6 runs (576 atoms): 80 to 129 s each on one H100.", "HSE06 single point of the defect in the perfect supercell, with a search for lower electronic states, in our DFT code, 3 runs (576 atoms): 179 to 225 s each on one H100.", "HSE06 single point of the host alone in the perfect supercell, with a search for lower electronic states, in our DFT code (576 atoms): 136 s on one H100.", "dielectric-dependent r²SCAN hybrid single point of the defect in the perfect supercell, with a search for lower electronic states, in our DFT code (576 atoms): 191 s on one H100.", "dielectric-dependent r²SCAN hybrid single point of the host alone in the perfect supercell, with a search for lower electronic states, in our DFT code (576 atoms): 161 s on one H100."]}